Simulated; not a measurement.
{"formula": "LiAc2TaS6", "space_group": "R-3", "property": "effective masses", "method": {"name": "r²SCAN without spin–orbit coupling or phonons, as the bare bands' conductivity masses, averaged over each edge's carriers at 300 K", "program": "The DFT code and BoltzTraP2 26.3.1", "known_error": "In our tests against HSE06 with spin–orbit coupling, r²SCAN's mean masses were 8% off for the electrons of 12 semiconductors and 13% off for the holes of nine, which were mostly too light."}, "notes": ["A carrier's mass is the harmonic mean over directions.", "The distance to the next band is the least at one k-point, among the states within 0.1 eV of the edge.", "Spin–orbit coupling on its heavy atoms can change the masses markedly.", "Coordinates of k are in the reciprocal axes of the conventional cell.", "The remaining notes are on the crystal's structure and ground state.", "The gap in r²SCAN is typically 20 to 30% too narrow, by our tests."], "values": {"electron_mass_mₑ": 0.87, "electron_masses_by_direction_mₑ": {"in the ab plane": 0.88, "along c": 0.84}, "electron_density_of_states_mass_mₑ": 2.7, "effective_density_of_conduction_states_at_300_K_per_cm3": 1.1e+20, "conduction_bottom_at": "zone-boundary point k = (0, 0.5, 1)", "distance_to_the_next_conduction_band_eV": 0.12, "hole_mass_mₑ": 0.5, "hole_masses_by_direction_mₑ": {"in the ab plane": 0.87, "along c": 0.27}, "hole_density_of_states_mass_mₑ": 0.54, "effective_density_of_valence_states_at_300_K_per_cm3": 1e+19, "valence_top_at": "Γ", "distance_to_the_next_valence_band_eV": 0.52}, "structure": {"cell": {"a": 6.993, "c": 15.936}, "sites": [["Li", "3a", 0, 0, 0], ["Ac", "6c", 0, 0, 0.2468], ["Ta", "3b", 0, 0, 0.5], ["S", "18f", 0.0123, 0.4285, 0.2521]], "relaxed_in": "r²SCAN", "starting_structure": "a calculated one from the Alexandria database"}, "ground_state": {"method": "r²SCAN", "program": "dft", "energy_above_hull_meV_per_atom": 10, "magnetic_order": "none"}, "run_times": {"this_property": ["r²SCAN single point with band energies (10 atoms, 50 k-points, bands at 40 k-points): 16 s on 4 vCPUs (Intel Xeon).", "r²SCAN single point with band energies, 5 runs (10 atoms, 50 k-points): from 9 s (bands at 102 k-points) to 26 s (bands at 320 k-points) on 16 vCPUs (Intel Xeon), summing to 98 s.", "BoltzTraP2, band interpolation and Boltzmann transport (10 atoms, 4 bands, 663 irreducible k-points): 18 s on 4 vCPUs (Intel Xeon).", "Together these used 28 vCPU-minutes."]}}